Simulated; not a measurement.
{"formula": "CuCrS2", "space_group": "P3m1", "property": "magnetic ordering temperature, exchange couplings and magnons", "method": {"name": "r²SCAN fit to collinear orders' energies, with a classical Monte Carlo", "program": "The DFT code and UppASD 6.0.2", "known_error": "On insulators in our tests, it came within a quarter of the measured ordering temperature for 8 of 17, and was mostly too high."}, "notes": ["The couplings are from the energies of collinear orders, with the relaxed crystal held. 16 runs were made, in cells of up to 16 atoms. The k-meshes have 72 to 192 points.", "The magnons are from linear spin-wave theory without anisotropy.", "The Curie–Weiss temperature is much rougher than an ordering temperature, and can have the wrong sign where couplings compete.", "A coupling's neighbours are the number of such pairs that an atom of its first site has, on average.", "With the same couplings, quantum spins S would have mean-field and Curie–Weiss temperatures (S + 1)/S times as large as these classical ones.", "For Cr, Mn, Fe and Ni, r²SCAN's couplings are about 1.2 to 2.2 times too strong (judging by Alaei et al., arXiv:2504.15764). Classical spins order too low, which partly hides that in the temperature.", "The remaining notes are on the crystal's structure and ground state.", "r²SCAN can choose the wrong magnetic order, or give one to a crystal that really has none."], "caution": "Some of these results are doubtful; see the notes after them.", "structure": {"cell": {"a": 3.545, "c": 6.008}, "sites": [["Cu", "1a", 0, 0, 0], ["Cr", "1b", "1/3", "2/3", 0.4276], ["S", "1a", 0, 0, 0.6336], ["S", "1c", "2/3", "1/3", 0.1913]], "relaxed_in": "r²SCAN", "starting_structure": "a calculated one from the Open Quantum Materials Database"}, "values": {"neel_temperature_K": 144, "mean_field_temperature_K": 224, "curie_weiss_temperature_K": 175, "model_keeps_the_order": true, "magnon_bandwidth_meV": 56, "fastest_magnon_speed_km_per_s": 3.8, "mean_spins_with_what_they_induce_μB": {"Cr": 3.0}, "chief_couplings": [{"pair": "Cr–Cr", "distance_Å": 3.55, "neighbours": 6, "spins": "parallel", "J_meV": 9.7}, {"pair": "Cr–Cr", "distance_Å": 6.01, "neighbours": 2, "spins": "opposed", "J_meV": -1.1}, {"pair": "Cr–Cr", "distance_Å": 6.98, "neighbours": 12, "spins": "opposed", "J_meV": -0.34}, {"pair": "Cr–Cr", "distance_Å": 7.09, "neighbours": 6, "spins": "parallel", "J_meV": -1.1}]}, "measured": ["Measured on CrCuS2 (R3m): Curie-Weiss temperature -118.5 K (for Cr, from the magnetic susceptibility, on a powder).", "Measured on CuCrS2 (R3m): Néel temperature 39 K.", "Measured on CrCuS2 (R3m): Néel temperature 37.5 K (for Cr, of the Cr moments, by magnetic susceptibility, on a powder)."], "ground_state": {"method": "r²SCAN", "program": "dft", "energy_above_hull_meV_per_atom": 37, "magnetic_order": "antiferromagnetic"}, "notes_on_the_results": {"notes": ["They are fitted to E = −Σ J e·e over pairs of unit vectors, so a positive J favours parallel spins. There are 5 couplings, out to 7.1 Å, which take in those of longer bonds. Of the couplings, 1 is too small to tell from none, and taken as none. The fit misses the energies by 0.57 meV per spin, where those energies span 43 meV per spin. So large a misfit could hide weak couplings that matter, so the results are rough.", "All of one atom's couplings add up to: Cr +57.8 meV. In such a sum each counts as positive where it favours this order. In the model, parallel spins lie 6.3 meV per spin above this order, with the structure held.", "In the model this order is stable against every small turn, so no spiral, canting or other order lies lower.", "The remaining notes are on the crystal's structure and ground state.", "Another structure of this formula, a measured one (COD 9012113) in space group R3m, lies 27 meV per atom below the crystal.", "Without a U, the gap in r²SCAN of a compound with moments on an open d shell can be several times too narrow."]}, "run_times": {"this_property": ["r²SCAN single point, 6 runs (8 atoms, spin-polarised): from 9 s (192 k-points) to 22 s (144 k-points) on 4 vCPUs (Intel Xeon), summing to 1.7 min.", "r²SCAN single point, 10 runs (16 atoms, spin-polarised): from 9 s to 18 s (both of those: 72 k-points) on 16 vCPUs (Intel Xeon), summing to 2.2 min.", "UppASD, classical Heisenberg Monte Carlo temperature scan with the model's ground state and spin waves (2 spins and 26 couplings per cell, supercells of some thousands of spins): 17 s on 16 vCPUs (AMD EPYC).", "Together these used 46 vCPU-minutes."]}}